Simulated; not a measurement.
{"formula": "BaCaGa", "space_group": "C2/m", "property": "relaxed structure and formation energy", "method": {"name": "r²SCAN", "program": "dft", "known_error": "On alloys and other crystals with few anions or none in our tests, it missed measured formation enthalpies by 0.05 eV per atom and volumes by 1.5% on average. Its competing phases and elements may have used any of our builds. Put on one zero, their energies agreed within 0.13 meV per atom in nine of ten, but about one magnetic run in fifty ended in another state."}, "notes": ["A learned potential took the relaxation's first steps, and DFT finished it. No distortion of lower symmetry was looked for, except any that an order of spins or orbitals brings, so the crystal may be unstable against one.", "The states at the Fermi level are averaged over about 0.1 eV.", "The formation energy is relative to bcc Ba, fcc Ca and α-Ga."], "structure": {"cell": {"a": 14.949, "b": 3.92, "c": 7.705, "beta": 105.55}, "sites": [["Ba", "4i", 0.1229, 0, 0.0648], ["Ca", "4i", 0.1332, 0, 0.5633], ["Ga", "4i", 0.4958, 0, 0.3042]], "relaxed_in": "r²SCAN", "before_relaxation": {"source": "a calculated one from the Alexandria database", "space_group": "C2/m", "cell": {"a": 14.547, "b": 3.936, "c": 7.893, "beta": 106.44}, "sites": [["Ba", "4i", 0.1284, 0, 0.0701], ["Ca", "4i", 0.1338, 0, 0.5613], ["Ga", "4i", 0.4936, 0, 0.2907]]}}, "values": {"formation_energy_eV_per_atom": -0.331, "cohesive_energy_eV_per_atom": 2.65, "band_gap_eV": 0.0, "states_at_fermi_level_per_eV_per_atom": 0.54, "unenhanced_sommerfeld_coefficient_mJ_per_K2_per_mol_of_atoms": 1.27, "density_g_per_cm3": 3.77, "volume_Å3_per_atom": 36.25, "magnetic_order": "antiferromagnetic", "kind_of_order_is_decided_in_this_method": true, "net_moment_μB_per_formula_unit": 0.0, "dimensions_of_bonding": 3, "is_polar": false, "nearest_neighbours_Å": {"Ga–Ga": 2.99, "Ca–Ga": 3.11, "Ba–Ga": 3.52}, "neighbours": {"Ba": "4 Ga (2 at 3.52 and 2 at 3.57 Å), 3 Ba (1 at 3.54 and 2 at 3.92 Å) and 4 Ca (1 at 3.80, 1 at 3.91 and 2 at 4.44 Å)", "Ca": "4 Ga (2 at 3.11 and 2 at 3.14 Å), 4 Ba (1 at 3.80, 1 at 3.91 and 2 at 4.44 Å) and 5 Ca (1 at 3.84, 2 at 3.92 and 2 at 4.34 Å)", "Ga": "1 Ga at 2.99 Å, 4 Ca (2 at 3.11 and 2 at 3.14 Å) and 4 Ba (2 at 3.52 and 2 at 3.57 Å)"}, "energy_above_hull_meV_per_atom": null}, "notes_on_the_results": {"notes": ["The energy above the hull has no value, since the competing phases weren't searched for spins that no one atom holds, which could lower them too. Nor were the elements, so the formation energy may be too low.", "The spin density's absolute value adds up to 0.55 μB per formula unit, and the moments within atomic spheres, without their signs, to 0.10. Before it's relaxed, this state lies 1.9 meV per atom below the one without spin, and 1.8 on a finer k-mesh. Another pattern of the spins is too close in energy to rank, so the pattern is in doubt, and with it the bands near the Fermi level. DFT often gives a metal weak moments that the real one lacks, so this one's may not be real."]}, "run_times": {"relaxation_and_ground_state": ["The learned potential PET-MAD, first guess at the structure, which DFT may not use (6 atoms): 16 s on 4 vCPUs (AMD EPYC).", "r²SCAN single point, 6 runs (6 atoms): from 6 s (160 k-points, light settings) to 41 s (160 k-points, spin-polarised, light settings) on 4 vCPUs (AMD EPYC), summing to 1.8 min.", "r²SCAN single point, 4 runs (12 atoms, spin-polarised, light settings): from 13 s (80 k-points) to 16 s (96 k-points) on 16 vCPUs (AMD EPYC), summing to 58 s.", "r²SCAN relaxation, 3 runs (6 atoms): from 22 s (480 k-points, 7 steps) to 54 s (200 k-points, spin-polarised, 8 steps) on 16 vCPUs (AMD EPYC), summing to 1.9 min.", "r²SCAN single point, 22 runs: from 11 s (6 atoms, 80 k-points, light settings) to 7.8 min (12 atoms, 486 k-points, spin-polarised) on 4 vCPUs (Intel Xeon), summing to 47 min.", "r²SCAN single point (12 atoms, 486 k-points, spin-polarised): 3.1 min on 16 vCPUs (Intel Xeon).", "r²SCAN relaxation (12 atoms, 84 k-points, spin-polarised, 7 steps): 4.9 min on 4 vCPUs (Intel Xeon).", "r²SCAN relaxation (12 atoms, 240 k-points, spin-polarised, 4 steps): 2.5 min on 16 vCPUs (Intel Xeon).", "r²SCAN single point with band energies (12 atoms, 240 k-points, bands at 176 k-points, spin-polarised): 2.7 min on 16 vCPUs (Intel Xeon).", "Together these used 6.6 vCPU-hours."]}}